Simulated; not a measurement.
{"formula": "Cs2Tb6N2Te7", "space_group": "C2/m", "property": "large polarons", "method": {"name": "r²SCAN+rVV10, by Fröhlich's model and Feynman's solution of it, from the band masses, the Born charges and the vibrations at Γ, with the response to a field in r²SCAN", "program": "our DFT code", "known_error": "In our tests on six simple semiconductors and halides, the electrons' coupling lay within 20% of the value that follows from measurements in five (listed by Devreese, arXiv:cond-mat/0004497) and was half of it in CuCl (whose measured phonon we took from memory), and holes, edges of d or f bands and compounds of Pb, Bi or Po weren't tested; none of those tests used our PAW files with 4f in the core."}, "notes": ["Spin–orbit coupling is left out. Where an edge is made of the levels of Te, other than s levels, it can change that carrier's mass severalfold, and the other values change with the mass.", "With 4f held in the core, the band edges are those of the other electrons, and the real crystal may have a 4f level between them.", "Masses are in electron masses, at the polar phonons' energy from each band edge, and α is the Fröhlich coupling. The model leaves out short-range forces, which can trap a carrier whatever its α.", "Here k is in the reciprocal vectors of the cell that is given.", "The remaining notes are on the crystal's structure and ground state.", "Tb is calculated as trivalent, with its 4f electrons held in the core, so their moment and levels are left out. Its PAW file is pslibrary's, regenerated with an added f projector that was set by agreement with VASP.", "Without spin–orbit coupling, a narrow gap in r²SCAN+rVV10 of a compound of Sb, Te, Hg or Tl can be too wide as well as too narrow.", "With spin–orbit coupling a gap in r²SCAN+rVV10 is usually too narrow, so it needn't be nearer the real one than the gap without.", "The ground state's values with spin–orbit coupling are our DFT code's without it, plus the changes that VASP finds in r²SCAN, since our DFT code can't add it with our PAW files that hold 4f electrons in the core."], "caution": "Some of these results are doubtful; see the notes after them.", "structure": {"cell": {"a": 23.922, "b": 4.199, "c": 11.375, "beta": 103.63}, "sites": [["Cs", "4i", 0.0658, 0, 0.6979], ["Tb", "4i", 0.1649, 0, 0.3902], ["Tb", "4i", 0.2155, 0, 0.1298], ["Tb", "4i", 0.4094, 0, 0.863], ["N", "4i", 0.1373, 0, 0.1945], ["Te", "2a", 0, 0, 0], ["Te", "4i", 0.2402, 0, 0.6621], ["Te", "4i", 0.3362, 0, 0.0585], ["Te", "4i", 0.4245, 0, 0.5944]], "relaxed_in": "r²SCAN+rVV10", "starting_structure": "a calculated one from the Materials Project"}, "values": {"electron_frohlich_coupling": 1.61, "electron_polaron_binding_meV": 37, "electron_polaron_mass_m_e": 0.64, "hole_frohlich_coupling": 1.42, "hole_polaron_binding_meV": 33, "hole_polaron_mass_m_e": 0.47, "mean_longitudinal_polar_phonon_meV": 23}, "ground_state": {"method": "r²SCAN+rVV10", "program": "our DFT code", "energy_above_hull_meV_per_atom": 0, "magnetic_order_without_4f_moments": "none"}, "notes_on_the_results": {"notes": ["ε∞ is 6.50 and ε₀ is 15.0, and 1/ε∞ − 1/ε₀, as a mean over directions, is 0.0847. The longitudinal polar modes that screen most lie between 12 and 65 meV. One mean stands for them only roughly.", "Electrons, at the zone-boundary point k = (1, 0, 0): the conductivity mass is 0.42, and α uses ⟨√m⟩² = 0.56. Summed over the polar modes, α is 1.61, and with a mean phonon of 23 meV the length √(ħ/2mω) is 17.4 Å. The polaron is bound by 37.2 meV, and its mass is 0.64. With the band's anisotropy, the coupling is taken to add to the polaron's mass as α = 2.21 would in a round band. By direction and band, the masses run from about 0.18 to 1.4 or more, so one mass stands for them only roughly.", "Holes, at Γ: the conductivity mass is 0.33, and α uses ⟨√m⟩² = 0.43. Summed over the polar modes, α is 1.42, and with a mean phonon of 23 meV the length √(ħ/2mω) is 19.8 Å. The polaron is bound by 32.6 meV, and its mass is 0.47. With the band's anisotropy, the coupling is taken to add to the polaron's mass as α = 1.93 would in a round band. By direction and band, the masses run from about 0.14 to 1.3 or more, so one mass stands for them only roughly.", "With so narrow a calculated gap, ε∞ and a light band's mass can be far off, and the polarons' values with them.", "The remaining notes are on the crystal's structure and ground state.", "The ground state's band edges weren't searched for again with spin–orbit coupling, so its gap with that may be too wide."]}, "run_times": {"this_property": ["Our DFT code, r²SCAN+rVV10 finite-difference Γ-point phonons with their ground state (17 atoms, 60 k-points): 41 min on 16 vCPUs (Intel Xeon).", "Our DFT code, r²SCAN DFPT permittivity and Born charges with their ground state (17 atoms, 60 k-points, 648-point k-mesh for the field's response in a reduced basis): 27 min on 32 vCPUs (Intel Xeon).", "Our DFT code, r²SCAN+rVV10 single point with band energies, 2 runs (17 atoms, 20 k-points, bands at 105 k-points): 48 to 54 s each on 16 vCPUs (Intel Xeon).", "Together these used 26 vCPU-hours."]}}